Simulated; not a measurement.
{"formula": "NbO2F", "space_group": "Ima2", "property": "second-order optical susceptibility", "method": {"name": "r²SCAN perturbation theory to third order, for the electrons at low frequency with the ions held", "program": "The DFT code, with our own scripts for the figures over directions", "known_error": "In our tests on 17 crystals with gaps over 1.5 eV in r²SCAN, a main entry was typically 15% from the one measured with infrared light and at worst 3 times it, in NaNO₂, and small entries were far rougher."}, "notes": ["The response has local fields but no excitons, and keeps r²SCAN's own gap, which is about 2.7 eV on its k-mesh, though a mesh can miss the band edges.", "d is half of χ⁽²⁾, in Voigt's notation with x, y and z along a, b and c. Symmetry, and Kleinman's at low frequency, gives the entries that aren't listed, and all change sign in the inverted crystal.", "A powder's d is Kurtz and Perry's root mean square over orientations, which ignores phase matching. The largest d is a size, without its sign.", "The remaining notes are on the crystal's structure and ground state.", "The gap in r²SCAN is typically 20 to 30% too narrow, by our tests."], "structure": {"cell": {"a": 5.625, "b": 5.569, "c": 7.643}, "sites": [["Nb", "4b", 0.25, 0.218, 0], ["O", "4a", 0, 0, 0.0402], ["O", "4b", 0.25, 0.1971, 0.7618], ["F", "4a", 0, 0, 0.4856]], "relaxed_in": "r²SCAN", "starting_structure": "a calculated one from the Alexandria database"}, "values": {"powder_d_pm_per_V": 17.5, "largest_d_with_pump_and_harmonic_polarised_alike_pm_per_V": 35.3, "light_polarised_for_that_d": "along c", "d_pm_per_V": {"d33": 35.3, "d32": 5.82, "d31": 5.48}, "refractive_indices_for_light_polarised": {"along a": 2.085, "along b": 1.869, "along c": 2.201}, "miller_ratio_pm_per_V": 0.518}, "ground_state": {"method": "r²SCAN", "program": "dft", "energy_above_hull_meV_per_atom": 37, "magnetic_order": "none"}, "notes_on_the_results": {"notes": ["Miller's ratio is the powder's d over the cube of the mean linear susceptibility. The run bounds its own numerical error at 0.04 pm/V in an entry of d.", "The remaining notes are on the crystal's structure and ground state.", "The crystal lies 37 meV per atom above another structure of this formula, one from our own calculations in space group P3_121."]}, "run_times": {"this_property": ["r²SCAN DFPT Raman tensors and χ⁽²⁾ with their ground state (8 atoms, 4×4×4 k-mesh, further k-points of its own for the field's response): 1.7 min on 16 vCPUs (Intel Xeon)."]}}